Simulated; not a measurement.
{"formula": "Cd4SF6", "space_group": "P4_2/nmc", "property": "effective masses", "method": {"name": "r²SCAN without spin–orbit coupling or phonons, as the bare bands' conductivity masses, averaged over each edge's carriers at 300 K", "program": "The DFT code and BoltzTraP2 26.3.1", "known_error": "We have no test on bands as narrow as its holes', whose masses depend strongly on the functional, and whose real carriers often hop as small polarons, while in our tests the electrons' masses of 12 semiconductors were 8% off HSE06's."}, "notes": ["A carrier's mass is the harmonic mean over directions.", "The distance to the next band is the least at one k-point, among the states within 0.1 eV of the edge.", "Spin–orbit coupling splits a degenerate valence top, and can make the holes' density-of-states mass lighter.", "The remaining notes are on the crystal's structure and ground state.", "The gap of a halide in r²SCAN is typically 25 to 35% too narrow, by our tests."], "caution": "The crystal's structure or ground state is in some doubt; see the notes after the results.", "values": {"electron_mass_mₑ": 0.34, "electron_masses_by_direction_mₑ": {"in the ab plane": 0.33, "along c": 0.35}, "electron_density_of_states_mass_mₑ": 0.33, "effective_density_of_conduction_states_at_300_K_per_cm3": 4.8e+18, "conduction_bottom_at": "Γ", "distance_to_the_next_conduction_band_eV": 2.27, "hole_mass_mₑ": 3.8, "hole_masses_by_direction_mₑ": {"in the ab plane": 2.6, "along c": 26}, "hole_density_of_states_mass_mₑ": 7.5, "effective_density_of_valence_states_at_300_K_per_cm3": 5.2e+20, "valence_top_at": "Γ", "distance_to_the_next_valence_band_eV": 0.0}, "structure": {"origin_choice": 2, "cell": {"a": 7.881, "c": 5.499}, "sites": [["Cd", "8g", 0.25, 0.0151, 0.0147], ["S", "2a", 0.75, 0.25, 0.75], ["F", "4d", 0.25, 0.25, 0.2745], ["F", "8f", 0.5361, 0.4639, 0.25]], "relaxed_in": "r²SCAN", "starting_structure": "a calculated one from the Materials Project"}, "ground_state": {"method": "r²SCAN", "program": "dft", "energy_above_hull_meV_per_atom": 27, "magnetic_order": "none"}, "notes_on_the_results": {"notes": ["Two bands meet at the valence top, to within 5 meV.", "The remaining notes are on the crystal's structure and ground state.", "Another structure of this formula, one from the Materials Project in space group R-3m, lies 6 meV per atom below the crystal."]}, "run_times": {"this_property": ["r²SCAN single point with band energies, 2 runs (22 atoms, 24 k-points): 21 s (bands at 1 k-point) and 29 s (bands at 26 k-points) on 4 vCPUs (Intel Xeon).", "r²SCAN single point with band energies, 5 runs (22 atoms, 24 k-points): from 17 s (bands at 53 k-points) to 50 s (bands at 320 k-points) on 16 vCPUs (Intel Xeon), summing to 2.9 min.", "BoltzTraP2, band interpolation and Boltzmann transport (22 atoms, 7 bands, 430 irreducible k-points): 8 s on 4 vCPUs (AMD EPYC).", "Together these used 51 vCPU-minutes."]}}